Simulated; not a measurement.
{"formula": "KAg3Mn(CN)6", "space_group": "P312", "property": "electric field gradients and quadrupole couplings", "method": {"name": "r²SCAN", "program": "dft", "known_error": "In our tests on 74 crystals, none a known magnet or with a U, 83 quadrupole couplings lay typically 10% from the measured ones, but small ones can be far off, and in four salts with nearly degenerate d orbitals Fe's Mössbauer splittings were mostly 1.6 to 3 times too large."}, "notes": ["The gradients are for atoms at rest. Vzz is the tensor's principal value of largest size. A coupling is the size of eQVzz/h, for the isotope's tabulated quadrupole moment Q (Stone, IAEA, INDC(NDS)-0833, 2021).", "The gradients are those of the magnetic state, whose order, uneven filling of the orbitals or slight distortion can give a site a gradient or an asymmetry that the structure's symmetry forbids. Where it makes a site's atoms differ, the largest is given. An NQR line leaves out the hyperfine field of that order, which would split it.", "The remaining notes are on the crystal's structure and ground state.", "r²SCAN can choose the wrong magnetic order, or give one to a crystal that really has none."], "caution": "The crystal's structure or ground state is in some doubt; see the notes after the results.", "structure": {"cell": {"a": 6.757, "c": 8.212}, "sites": [["K", "1a", 0, 0, 0], ["Ag", "3k", 0.8263, 0.1737, 0.5], ["Mn", "1c", "1/3", "2/3", 0], ["C", "6l", 0.3398, 0.0166, 0.2857], ["N", "6l", 0.0756, 0.4066, 0.1643]], "relaxed_in": "r²SCAN", "starting_structure": "a measured one from the Crystallography Open Database"}, "values": {"sites": {"K": {"Vzz_1e21_V_per_m2": 0.79, "asymmetry": 0.0, "isotope": "39K", "quadrupole_coupling_size_MHz": 1.15, "highest_NQR_line_MHz": 0.576}, "Ag": {"Vzz_1e21_V_per_m2": -33.1, "asymmetry": 0.03}, "Mn": {"Vzz_1e21_V_per_m2": -0.38, "asymmetry": 0.0, "Vzz_axis": "along c", "isotope": "55Mn", "quadrupole_coupling_size_MHz": 3.07, "highest_NQR_line_MHz": 0.921}, "C": {"Vzz_1e21_V_per_m2": -6.19, "asymmetry": 0.04}, "N": {"Vzz_1e21_V_per_m2": -6.94, "asymmetry": 0.03, "isotope": "14N", "quadrupole_coupling_size_MHz": 3.43, "highest_NQR_line_MHz": 2.6}}}, "ground_state": {"method": "r²SCAN", "program": "dft", "energy_above_hull_meV_per_atom": 298, "magnetic_order": "antiferromagnetic"}, "notes_on_the_results": {"notes": ["By Löwdin's projections, Mn's d orbitals hold 5.18 electrons, and dxy + dx²−y² − (dxz + dyz)/2 − dz² is +0.01, with z along the axis of Vzz. These counts move charge from anions to cations, so they compare only between sites with like neighbours, and to about 0.03 electron. A positive imbalance makes Vzz more positive, but uneven p orbitals, which aren't counted, often outweigh it.", "The remaining notes are on the crystal's structure and ground state.", "Without a U, the gap in r²SCAN of a compound with moments on an open d shell can be several times too narrow."]}, "run_times": {"this_property": ["r²SCAN single point with electric field gradients (34 atoms, 75 k-points, spin-polarised): 40 s on 16 vCPUs (AMD EPYC).", "r²SCAN single point (34 atoms, 75 k-points, spin-polarised): 48 s on 16 vCPUs (AMD EPYC).", "Together these used 23 vCPU-minutes."]}}